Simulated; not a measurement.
{"formula": "La2O2Se", "space_group": "P-3m1", "property": "Seebeck coefficient against doping and temperature", "of": {"carriers": "electrons"}, "method": {"name": "Boltzmann equation at a constant relaxation time, on HSE06's bands with spin–orbit coupling, as our own script fitted them to its levels and r²SCAN's", "program": "The DFT code and BoltzTraP2 26.3.1"}, "notes": ["BoltzTraP2 interpolated the bands from 117 k-points that symmetry leaves distinct, and misses further points near the edges by about 1 meV.", "Each mass is that of one parabolic band with as many electrons and the same conductivity or Seebeck coefficient.", "The values without an axis are for grains of all orientations side by side.", "While one sign of carrier conducts, the coefficient depends on how the relaxation time changes with energy, and not on its length. The second set of values has scattering in proportion to the density of states, which in doped crystals missed measurements by more, nearly always falling short, and sometimes had the wrong sign.", "Doping only moves the Fermi level in the static crystal's bands, which is crude at 10²¹ per cm³. Phonon drag and polarons are left out, and whether the crystal can be so doped or so heated isn't calculated.", "The remaining notes are on the crystal's structure and ground state.", "The gap in r²SCAN is typically 20 to 30% too narrow, by our tests."], "caution": "Some of these results are doubtful; see the notes after them.", "structure": {"cell": {"a": 4.093, "c": 7.172}, "sites": [["La", "2d", "1/3", "2/3", 0.2885], ["O", "2d", "1/3", "2/3", 0.6236], ["Se", "1a", 0, 0, 0]], "relaxed_in": "r²SCAN", "starting_structure": "a measured one from the Crystallography Open Database"}, "values": {"net_doping_per_cm3": [1e+18, 1e+19, 1e+20, 1e+21], "seebeck_coefficient_microvolt_per_K": {"300 K": [-521, -325, -148, -59], "600 K": [-630, -433, -245, -109], "900 K": [-703, -505, -312, -148]}, "seebeck_coefficient_with_scattering_by_density_of_states_microvolt_per_K": {"300 K": [-462, -268, -98, 3], "600 K": [-553, -356, -166, -27], "900 K": [-612, -414, -221, -61]}, "seebeck_coefficient_by_axis_microvolt_per_K": {"a": {"300 K": [-519, -323, -145, -52], "600 K": [-623, -426, -237, -98], "900 K": [-690, -492, -298, -133]}, "c": {"300 K": [-525, -329, -153, -71], "600 K": [-645, -448, -261, -128], "900 K": [-727, -529, -336, -172]}}, "conductivity_over_relaxation_time_1e18_per_ohm_m_s": {"300 K": [0.035, 0.35, 3.4, 27], "600 K": [0.031, 0.31, 3.0, 25], "900 K": [0.027, 0.27, 2.6, 22]}, "conductivity_over_relaxation_time_by_axis_1e18_per_ohm_m_s": {"a": {"300 K": [0.037, 0.37, 3.6, 26], "600 K": [0.032, 0.32, 3.1, 23], "900 K": [0.027, 0.26, 2.6, 20]}, "c": {"300 K": [0.031, 0.31, 3.0, 28], "600 K": [0.03, 0.3, 2.9, 27], "900 K": [0.028, 0.28, 2.8, 26]}}, "fermi_level_above_the_conduction_band_bottom_eV": {"300 K": [-0.09, -0.03, 0.05, 0.23], "600 K": [-0.24, -0.12, 0.01, 0.2], "900 K": [-0.43, -0.25, -0.06, 0.17]}, "conductivity_mass_in_electron_masses": {"300 K": [0.8, 0.81, 0.83, 1.1], "600 K": [0.9, 0.9, 0.93, 1.1], "900 K": [1.0, 1.0, 1.1, 1.3]}, "seebeck_mass_in_electron_masses": {"300 K": [1.2, 1.2, 1.3, 2.0], "600 K": [1.4, 1.4, 1.5, 2.0], "900 K": [1.7, 1.7, 1.7, 2.0]}, "highest_power_factor_over_relaxation_time_1e10_W_per_m_K2_s": {"300 K": 9.3, "600 K": 29, "900 K": 49}, "doping_at_that_power_factor_per_cm3": {"300 K": 1e+21, "600 K": 1e+21, "900 K": 1e+21}, "seebeck_coefficient_at_that_power_factor_microvolt_per_K": {"300 K": -59, "600 K": -109, "900 K": -148}, "with_a_coefficient_of_at_least_100_microvolt_per_K": {"highest_power_factor_over_relaxation_time_1e10_W_per_m_K2_s": {"300 K": 7.6}, "doping_at_that_power_factor_per_cm3": {"300 K": 2e+20}, "seebeck_coefficient_at_that_power_factor_microvolt_per_K": {"300 K": -102}}, "gap_of_these_bands_eV": 3.24}, "ground_state": {"method": "r²SCAN", "program": "dft", "energy_above_hull_meV_per_atom": 0, "magnetic_order": "none"}, "notes_on_the_results": {"notes": ["The bands are r²SCAN's, corrected by a fit to HSE06's own levels at 59 k-points. Near the edges the fit misses a point that is left out of it by about 4 meV, on average.", "The bands have a gap of 3.24 eV, against a gap of 2.64 eV in r²SCAN with spin–orbit coupling. HSE06 places f bands only roughly, so these results would be unreliable if the narrow f bands of La lay near a band edge, which this calculation doesn't tell.", "Within 0.3 eV of their bottom, the conduction bands have minima at K (2 valleys), at Γ (one valley, 0.13 eV higher) and at M (3 valleys, 0.23 eV higher). Valleys with a barrier of under 15 meV between them count as one.", "The highest power factor is sought among the dopings of 10¹⁷ to 10²¹ per cm³ that give the coefficient the carriers' own sign, and leave the Fermi level within 0.5 eV of the gap. At 300, 600 and 900 K it is still rising at one of those limits. At 300 K its coefficient is under 100 μV/K in size, so the carriers' own conduction of heat would leave a poor thermoelectric."], "on_the_method": {"known_error": "In our only tests with gaps over 1 eV in r²SCAN, on three oxides and TiCoSb, whose gaps reach 2.2 eV, it fell short of all 14 measured coefficients, typically by a third."}}, "run_times": {"this_property": ["r²SCAN+SOC single point with band energies, 2 runs (5 atoms, 144 k-points): 8 s (bands at 54 k-points) and 8 s (bands at 92 k-points) on 16 vCPUs (AMD EPYC).", "r²SCAN+SOC single point with band energies, 3 runs (5 atoms, 144 k-points): from 11 s (bands at 4 k-points) to 13 s (bands at 12 k-points) on 4 vCPUs (AMD EPYC), summing to 36 s.", "Gaussian-process model of a hybrid's correction to the bands, 3 runs: 1 to 2 s each on 4 vCPUs, summing to 4 s.", "HSE06+SOC single point with band energies, 2 runs (5 atoms, 75 k-points, light settings): 51 s (bands at 27 k-points) and 52 s (bands at 20 k-points) on 16 vCPUs (AMD EPYC).", "BoltzTraP2, band interpolation and Boltzmann transport (5 atoms, 5 bands, 117 irreducible k-points): 5 s on 4 vCPUs (Intel Xeon).", "BoltzTraP2, band interpolation and search for valleys (5 atoms, 5 bands, 117 irreducible k-points): 2 s on 4 vCPUs (Intel Xeon).", "Together these used 35 vCPU-minutes."]}}